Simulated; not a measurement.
{"formula": "BeGeN2", "space_group": "Pna2_1", "property": "refractive index and optical absorption", "method": {"name": "r²SCAN by independent particles, moved to HSE06's gap, without excitons, local fields, phonons or spin–orbit coupling", "program": "dft", "known_error": "In our tests on 54 crystals with direct gaps over 1.2 eV, it missed the refractive index measured below the gap by 3% on average, while Abbe numbers were about a quarter too high, and absorption near the edge was often only half the measured."}, "notes": ["The remaining notes are on the crystal's structure and ground state.", "The gap in r²SCAN is typically 20 to 30% too narrow, by our tests."], "structure": {"cell": {"a": 5.144, "b": 5.906, "c": 4.837}, "sites": [["Be", "4a", 0.0803, 0.1251, 0], ["Ge", "4a", 0.09, 0.6245, -0.0002], ["N", "4a", 0.0739, 0.1171, 0.366], ["N", "4a", 0.0892, 0.6326, 0.3856]], "relaxed_in": "r²SCAN", "starting_structure": "a calculated one from the Materials Project"}, "values": {"refractive_index_at_long_wavelengths": 2.15, "electronic_permittivity": 4.64, "refractive_index_at_589_nm": 2.19, "refractive_index_at_589_nm_by_polarisation": {"along a": 2.18, "along b": 2.18, "along c": 2.22}, "birefringence_at_long_wavelengths": 0.033, "birefringence_at_589_nm": 0.036, "abbe_number": 43, "onset_of_direct_absorption_at_1_per_μm_eV": 5.08, "onset_above_band_gap_eV": 0.05, "onset_of_direct_absorption_at_10_per_μm_eV": 5.74, "direct_absorption_at_589_nm_per_μm": 0, "efficiency_of_an_ideal_solar_cell_0.5_μm_thick_by_direct_absorption_percent": 0.0}, "ground_state": {"method": "r²SCAN", "program": "dft", "energy_above_hull_meV_per_atom": 0, "magnetic_order": "none"}, "notes_on_the_results": {"notes": ["Every transition is moved up by 0.89 eV, which makes the least direct gap 5.03 eV, as in HSE06. That is also its band gap.", "The transition across r²SCAN's least direct gap, at Γ, is allowed: its Kane energy 2|p|²/m is 3.5 eV, as a mean over polarisations (0.00 along a, 10 along b and 0.00 along c). Another strong transition lies only 0.07 eV higher, and isn't counted.", "The polarisations' onsets lie close together: their spread, from where one reaches 1 per μm to where all do, is 0.08 eV.", "Up to 12 eV, the mean ε₂, smoothed, has a peak of 8.3 at 9.3 eV.", "The onsets share the error of HSE06's gap. In our tests on crystals other than halides to which it gave 4 to 6 eV, HSE06 missed 14 measured band gaps by 0.4 eV on average, nearly always too narrow, and 28 edges of absorption by as much, either way."]}, "run_times": {"this_property": ["HSE06 single point (16 atoms, 36 k-points): 14 s on 16 vCPUs (AMD EPYC).", "r²SCAN single point with independent-particle optics, 2 runs (16 atoms, 120 k-points): 9 s (1 k-point for the optics, 25 empty bands) and 2.4 min (38 empty bands) on 4 vCPUs (AMD EPYC).", "Together these used 14 vCPU-minutes."]}}